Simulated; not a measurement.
{"material": "amorphous SiO₂/largely crystalline HfO₂ with an oxide layer of 50% Nb and 50% Ti", "family": "dipole layers between amorphous silica and largely crystalline hafnia", "design": {"dopant": "Nb", "codopant": "Ti", "share": 50}, "added_cations_1e14_per_cm2": {"Nb": 3.63, "Ti": 3.63}, "method": "Learned potentials made this structure. NEP89 quenched the two films, and PET-MAD relaxed them, and then, with every mass set to 25 u, melted the middle of the stack at 5000 K, held it at 3200 K for 4.5 ps, cooled it to 1400 K in 9 ps and then to 100 K, and relaxed it. r²SCAN at 500 eV (PAW, Γ point, dipole correction) then relaxed it for up to 12 steps, towards 0.12 eV/Å. Atoms tagged 0 stayed where the potentials put them, and those tagged 2 moved as one body. The undoped stacks' and crystalline oxides' values were calculated beforehand in the DFT code, with the same PAW files. A threshold shift is the vacuum step of a blank, which is the same stack with a layer of HfO₂, less this stack's.", "check_against_measurements": "This method missed its check: for six elements, differences between mean shifts were 0.32 V off, where 0.25 was allowed and predicting no change gives 0.44. That supports a large change's direction, and not its size. The other quantities are unchecked. No measured shift was compared for Nb. Measured with Ti alone, in other stacks: about +0.25 V for 1 nm of its oxide (Maeng et al., Applied Physics Letters 96, 082905, 2010).", "limits": "There is no silicon channel, gate metal or fixed charge, and the layer was put at the interface by hand. The potentials have no explicit long-range electrostatics. PET-MAD's energies favour large dipoles more than r²SCAN's do, so it probably exaggerates differences between layers. The slab's free faces can set its gap. The melt's height is fixed by an assumed volume for each oxide, which the added thickness mostly repeats.", "note": "This is one small glass. Its step scatters from glass to glass by 0.6 to 1.2 V, depending on the layer, so only the mean of many is a prediction. A state's shares are as the DFT code divides it among the atoms, and another division would give other shares.", "zero_of_the_shifts": "The blank only adds HfO₂ to HfO₂, which should shift nothing, yet its vacuum step lies 0.26 ± 0.05 V from that of the stack with no layer, for an unknown cause. So the zero of these shifts is unsure by about that much, and those from the blank were mostly more negative than the measured ones. This layer's mean shift is negative from the blank and positive from the stack with no layer, so the calculation doesn't show which way it moves a threshold.", "threshold_shift_of_all_cells_V": {"mean": -0.101, "standard_error": 0.06, "cells": 127, "mean_from_the_stack_with_no_layer": 0.162}, "r2SCAN": {"vacuum_step_hafnia_less_silica_eV": -1.089, "slab_gap_eV": 2.795, "highest_filled_state_shares": {"O": 0.94, "Si": 0.0, "Hf": 0.06, "Ti": 0.0, "Nb": 0.0}, "lowest_empty_state_shares": {"O": 0.21, "Si": 0.0, "Hf": 0.02, "Ti": 0.58, "Nb": 0.19}, "threshold_shift_V": -0.46, "largest_force_left_eV_per_angstrom": 0.25, "dopants": {"Nb": {"effective_coordination_number": 4.77, "oxygen_bond_angstrom": 1.94, "share_of_its_oxygens_on_Si": 0.24, "share_of_its_oxygens_on_Hf": 0.52}, "Ti": {"effective_coordination_number": 4.83, "oxygen_bond_angstrom": 1.919, "share_of_its_oxygens_on_Si": 0.45, "share_of_its_oxygens_on_Hf": 0.36}}, "Si_O_Si_bridges": 42, "oxygens_on_one_Si": 12, "O_O_bonds": 0}, "structure_from_the_learned_potentials": {"cell_angstrom": [10.5, 10.5, 29.0], "elements": "O O Si O O O O O O O Si O O O Si Si O O Si Si O O Si Si O O Si O Si Si O Si Si Si Si Si O Si Si O Si O Si O O O O O Si O O O O O O Si O O O O O O O Si O O Si O O O O O Hf O O Hf O O O O O Hf Hf Hf O Hf O O O O Hf O O O Hf O O Hf Hf O O O O O O O Hf O O O Hf Hf Hf O O O O O O O O Hf O O O Hf Hf Hf O Hf O Hf O O Hf O O O O Hf Hf Hf O O O Ti Ti O Nb O Ti O Nb O O O O O O O O Nb O O O O O Ti O Nb", "tags": "01011101001011010000100101111100011100000000010100001111011111011111100021121221221111222221221111221121121221112112212122112112122221121122122111111111111111111111111111", "positions_angstrom": [[8.918, 8.432, 8.204], [10.342, 8.824, 12.614], [9.775, 1.052, 6.971], [8.125, 10.243, 9.923], [8.483, 7.46, 10.55], [5.777, 0.502, 10.832], [4.837, 8.443, 7.802], [6.493, 6.427, 11.996], [6.283, 1.078, 8.418], [0.777, 1.049, 6.383], [5.192, 9.497, 10.671], [5.702, 6.305, 5.374], [0.3, 0.352, 10.932], [4.774, 6.363, 9.701], [7.134, 6.383, 6.246], [10.324, 10.429, 12.418], [3.78, 4.45, 5.119], [2.109, 9.531, 5.258], [1.842, 8.138, 6.1], [5.511, 2.351, 7.773], [10.086, 7.704, 15.071], [2.535, 3.349, 7.073], [4.111, 5.93, 5.77], [8.694, 3.533, 10.281], [6.579, 3.515, 7.55], [8.941, 6.62, 12.977], [0.312, 1.543, 9.835], [4.162, 6.565, 13.385], [10.22, 7.455, 13.481], [7.968, 8.646, 9.562], [4.159, 5.885, 7.394], [8.142, 3.76, 7.272], [2.794, 3.078, 8.642], [8.075, 0.766, 14.265], [3.633, 5.454, 10.426], [8.063, 6.326, 11.652], [8.94, 2.442, 6.671], [2.239, 0.499, 5.956], [9.228, 8.556, 6.614], [8.087, 7.658, 5.844], [5.133, 6.892, 8.237], [8.111, 5.044, 6.247], [3.501, 2.99, 5.808], [4.367, 2.756, 8.841], [4.866, 2.257, 6.298], [10.141, 2.848, 10.539], [2.849, 6.98, 5.451], [6.042, 4.795, 13.95], [3.508, 9.333, 8.132], [3.264, 0.193, 7.238], [6.653, 6.576, 7.788], [2.259, 8.384, 7.669], [0.926, 0.644, 13.41], [2.657, 6.616, 11.032], [4.476, 4.724, 11.63], [2.172, 10.304, 14.016], [0.204, 7.961, 6.156], [2.706, 4.453, 9.548], [7.588, 2.348, 10.416], [6.312, 8.585, 9.839], [5.055, 9.098, 12.262], [8.824, 0.352, 12.873], [8.663, 4.085, 8.783], [7.007, 0.94, 9.893], [3.801, 9.571, 9.75], [8.416, 4.797, 11.226], [5.322, 5.584, 12.758], [1.781, 1.979, 9.278], [0.957, 4.066, 16.107], [9.102, 10.183, 6.362], [2.8, 1.732, 5.026], [9.939, 0.973, 8.591], [10.131, 8.008, 23.548], [4.935, 10.206, 20.172], [6.287, 2.125, 18.985], [6.63, 2.76, 23.55], [1.354, 0.051, 20.229], [1.384, 4.053, 23.922], [3.131, 1.285, 22.16], [6.07, 7.863, 17.944], [10.129, 9.259, 21.964], [3.131, 2.758, 23.548], [4.819, 0.78, 18.416], [10.179, 8.992, 19.848], [8.594, 2.815, 19.967], [6.49, 4.902, 15.876], [8.381, 1.614, 23.974], [3.131, 6.536, 22.162], [6.632, 6.535, 22.162], [8.379, 9.303, 23.922], [8.381, 5.422, 22.449], [9.998, 0.101, 18.364], [10.132, 6.537, 22.158], [1.38, 1.612, 23.972], [1.607, 1.093, 18.494], [6.546, 4.973, 18.13], [8.916, 2.596, 17.473], [10.079, 4.361, 19.742], [3.131, 8.009, 23.549], [4.88, 1.612, 23.974], [7.443, 6.787, 16.137], [2.528, 9.086, 13.018], [10.13, 1.286, 22.162], [8.88, 8.475, 17.202], [3.301, 7.5, 18.15], [4.881, 6.862, 23.974], [4.854, 6.141, 18.448], [6.63, 9.258, 21.965], [10.13, 4.01, 21.968], [0.473, 1.244, 16.483], [6.656, 8.774, 19.888], [8.201, 1.211, 18.837], [6.632, 8.008, 23.549], [1.084, 6.603, 13.265], [0.827, 8.683, 17.471], [4.876, 4.053, 23.923], [8.377, 4.055, 23.924], [1.0, 2.893, 19.124], [6.631, 1.286, 22.162], [3.162, 4.728, 18.08], [8.383, 6.862, 23.974], [4.881, 0.172, 22.449], [1.376, 5.094, 20.387], [3.387, 1.922, 19.478], [3.13, 4.009, 21.964], [2.868, 3.812, 19.851], [6.833, 3.95, 19.844], [1.379, 0.173, 22.447], [4.822, 4.801, 20.15], [4.88, 5.423, 22.45], [4.88, 9.303, 23.922], [8.379, 0.174, 22.449], [6.63, 4.008, 21.966], [3.314, 1.832, 17.066], [3.136, 8.735, 19.89], [1.379, 9.303, 23.92], [5.904, 2.958, 16.049], [10.006, 5.591, 18.19], [3.131, 9.257, 21.965], [10.131, 2.759, 23.55], [9.396, 6.446, 16.539], [1.38, 5.423, 22.45], [1.379, 6.862, 23.974], [4.704, 5.704, 16.39], [1.553, 9.696, 15.414], [2.756, 4.827, 16.231], [2.655, 7.279, 12.698], [6.476, 8.705, 14.792], [9.888, 2.969, 15.999], [8.313, 5.246, 20.373], [10.309, 9.879, 16.496], [5.27, 0.364, 16.428], [2.614, 8.269, 16.538], [8.493, 10.318, 15.581], [6.9, 10.134, 18.24], [4.912, 7.564, 20.114], [8.458, 7.976, 19.89], [3.592, 0.646, 14.187], [1.336, 7.953, 20.108], [3.082, 10.011, 18.215], [2.154, 6.589, 15.876], [4.418, 1.951, 15.59], [3.428, 3.589, 15.094], [3.972, 8.761, 15.393], [8.831, 2.191, 14.603], [6.448, 0.697, 14.004], [8.36, 10.478, 20.393], [5.211, 9.696, 14.027], [8.744, 4.648, 15.781], [7.105, 8.736, 16.607]]}, "structure_after_r2SCAN": {"cell_angstrom": [10.5, 10.5, 29.0], "elements": "O O Si O O O O O O O Si O O O Si Si O O Si Si O O Si Si O O Si O Si Si O Si Si Si Si Si O Si Si O Si O Si O O O O O Si O O O O O O Si O O O O O O O Si O O Si O O O O O Hf O O Hf O O O O O Hf Hf Hf O Hf O O O O Hf O O O Hf O O Hf Hf O O O O O O O Hf O O O Hf Hf Hf O O O O O O O O Hf O O O Hf Hf Hf O Hf O Hf O O Hf O O O O Hf Hf Hf O O O Ti Ti O Nb O Ti O Nb O O O O O O O O Nb O O O O O Ti O Nb", "tags": "01011101001011010000100101111100011100000000010100001111011111011111100021121221221111222221221111221121121221112112212122112112122221121122122111111111111111111111111111", "positions_angstrom": [[8.918, 8.432, 8.204], [10.233, 8.803, 12.43], [9.775, 1.052, 6.971], [8.116, 10.218, 9.922], [8.437, 7.398, 10.49], [5.77, 0.467, 10.842], [4.837, 8.443, 7.802], [6.413, 6.397, 11.912], [6.283, 1.078, 8.418], [0.777, 1.049, 6.383], [5.168, 9.469, 10.662], [5.702, 6.305, 5.374], [0.302, 0.382, 10.924], [4.748, 6.365, 9.693], [7.134, 6.383, 6.246], [10.271, 10.414, 12.372], [3.78, 4.45, 5.119], [2.109, 9.531, 5.258], [1.842, 8.138, 6.1], [5.511, 2.351, 7.773], [9.938, 7.852, 14.921], [2.535, 3.349, 7.073], [4.111, 5.93, 5.77], [8.676, 3.515, 10.274], [6.579, 3.515, 7.55], [8.826, 6.616, 12.939], [0.313, 1.56, 9.825], [4.108, 6.402, 13.346], [10.109, 7.481, 13.358], [7.95, 8.626, 9.548], [4.159, 5.885, 7.394], [8.142, 3.76, 7.272], [2.794, 3.078, 8.642], [8.029, 0.772, 14.227], [3.617, 5.428, 10.396], [7.987, 6.294, 11.603], [8.94, 2.442, 6.671], [2.239, 0.499, 5.956], [9.228, 8.556, 6.614], [8.087, 7.658, 5.844], [5.133, 6.892, 8.237], [8.111, 5.044, 6.247], [3.501, 2.99, 5.808], [4.367, 2.756, 8.841], [4.866, 2.257, 6.298], [10.136, 2.861, 10.527], [2.849, 6.98, 5.451], [6.112, 4.705, 13.83], [3.508, 9.333, 8.132], [3.264, 0.193, 7.238], [6.653, 6.576, 7.788], [2.259, 8.384, 7.669], [0.88, 0.529, 13.417], [2.617, 6.556, 11.014], [4.468, 4.634, 11.55], [2.163, 10.174, 13.94], [0.204, 7.961, 6.156], [2.674, 4.456, 9.512], [7.584, 2.319, 10.412], [6.296, 8.578, 9.818], [4.988, 9.01, 12.218], [8.768, 0.357, 12.826], [8.663, 4.085, 8.783], [6.993, 0.913, 9.897], [3.783, 9.57, 9.741], [8.362, 4.757, 11.231], [5.3, 5.494, 12.687], [1.786, 1.976, 9.272], [1.174, 3.65, 15.862], [9.102, 10.183, 6.362], [2.8, 1.732, 5.026], [9.939, 0.973, 8.591], [10.035, 7.68, 23.323], [4.818, 9.932, 19.95], [6.283, 1.88, 18.661], [6.535, 2.433, 23.325], [1.348, -0.285, 20.042], [1.288, 3.726, 23.697], [3.035, 0.957, 21.936], [5.918, 7.709, 17.714], [10.033, 8.932, 21.739], [3.035, 2.431, 23.323], [4.859, 0.472, 18.134], [10.033, 8.668, 19.651], [8.434, 2.44, 19.941], [6.634, 4.818, 15.743], [8.285, 1.287, 23.749], [3.035, 6.208, 21.937], [6.536, 6.207, 21.937], [8.284, 8.976, 23.697], [8.285, 5.095, 22.224], [10.017, -0.196, 18.238], [10.036, 6.21, 21.933], [1.284, 1.285, 23.747], [1.537, 0.773, 18.343], [6.495, 4.78, 17.953], [9.21, 2.675, 17.608], [9.984, 4.011, 19.458], [3.035, 7.682, 23.324], [4.785, 1.285, 23.749], [7.476, 6.681, 16.02], [2.434, 8.98, 12.882], [10.034, 0.959, 21.937], [8.729, 8.457, 17.134], [3.183, 7.203, 17.972], [4.786, 6.535, 23.749], [4.79, 5.896, 18.29], [6.534, 8.931, 21.741], [10.034, 3.682, 21.743], [0.425, 0.95, 16.39], [6.554, 8.504, 19.682], [8.228, 0.985, 18.665], [6.536, 7.68, 23.324], [0.952, 6.585, 13.209], [0.621, 8.171, 17.156], [4.781, 3.726, 23.698], [8.282, 3.727, 23.699], [0.984, 2.551, 19.03], [6.535, 0.958, 21.937], [3.169, 4.448, 17.851], [8.287, 6.535, 23.749], [4.785, -0.155, 22.224], [1.28, 4.772, 20.143], [3.346, 1.637, 19.125], [3.035, 3.682, 21.739], [2.791, 3.51, 19.62], [6.731, 3.652, 19.636], [1.284, -0.154, 22.222], [4.754, 4.523, 19.956], [4.785, 5.096, 22.225], [4.784, 8.976, 23.697], [8.284, -0.154, 22.224], [6.535, 3.68, 21.741], [3.85, 1.599, 16.712], [3.007, 8.482, 19.669], [1.283, 8.976, 23.695], [6.277, 2.779, 15.87], [9.987, 5.379, 18.002], [3.035, 8.93, 21.74], [10.035, 2.431, 23.325], [9.456, 6.582, 16.532], [1.284, 5.096, 22.225], [1.284, 6.535, 23.749], [4.732, 5.464, 16.189], [1.563, 9.485, 15.318], [2.978, 4.558, 15.981], [2.586, 7.168, 12.688], [6.552, 8.536, 14.523], [9.931, 3.023, 15.927], [8.242, 4.901, 20.126], [10.21, 9.704, 16.282], [5.485, -0.247, 16.144], [2.502, 7.961, 16.365], [8.417, 10.261, 15.498], [6.837, 9.951, 18.143], [4.83, 7.28, 19.914], [8.328, 7.644, 19.682], [3.606, 0.437, 14.102], [1.226, 7.672, 19.86], [2.972, 9.725, 17.914], [2.174, 6.246, 15.67], [4.841, 1.833, 15.199], [3.767, 3.348, 14.777], [3.894, 8.433, 15.197], [8.843, 2.138, 14.628], [6.381, 0.777, 14.0], [8.314, 10.171, 20.164], [5.114, 9.443, 14.037], [8.923, 4.642, 15.653], [6.931, 8.688, 16.424]]}, "run_times": ["melt and quench of 2 cells with the learned potential PET-MAD, 64 runs (170 atoms): 3,146 to 6,176 s each on 4 vCPUs (AMD EPYC, Intel Xeon).", "r²SCAN relaxation, 128 runs (170 atoms): 121 to 944 s each on 16 vCPUs (AMD EPYC, Intel Xeon).", "HSE06 single point, 4 runs (170 atoms): 525 to 1,645 s each on 16 vCPUs (AMD EPYC, Intel Xeon)."]}